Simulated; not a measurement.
{"formula": "GaVO4", "space_group": "Cmcm", "property": "core-level binding energy in X-ray photoemission", "of": {"line": "V 2p3/2"}, "method": {"name": "HSE06 without the valence electrons' spin–orbit coupling, with a core electron taken out of one atom in a supercell of 96 atoms, and the valence electrons relaxed (ΔSCF)", "program": "dft", "known_error": "In our tests without moments, this calculation in HSE06 put 15 measured lines of elements past Ti too low by 0.4 to 2.8 eV, so only differences between one element's crystals should be set against measurements."}, "notes": ["The hole leaves the supercell charged. The DFT code adds 0.49 eV for its periodic images, with the electrons' permittivity of 4.0 to 4.4 that it gives in r²SCAN.", "Counted from the valence band's top, an energy tells as much of that top as of the atom's charge, and a spectrum that is counted from the Fermi level would lie higher.", "The energies are the calculation's own, with no measured line to set their scale. In the supercell, the DFT code's search for a lower state of the electrons was off. Satellites, vibrations and surfaces are left out.", "The remaining notes are on the crystal's structure and ground state.", "In our tests on thirteen oxides of pentavalent V, the gap in r²SCAN was from 13% narrower than the measured one to 30% wider, and more often wider."], "structure": {"cell": {"a": 5.576, "b": 8.194, "c": 6.017}, "sites": [["Ga", "4a", 0, 0, 0], ["V", "4c", 0, 0.3579, 0.25], ["O", "8f", 0, 0.238, 0.0297], ["O", "8g", 0.2338, 0.9794, 0.25]], "relaxed_in": "r²SCAN", "starting_structure": "a calculated one from the Alexandria database"}, "values": {"binding_energy_from_the_valence_band_top_eV": 513.97, "counted_from": "the valence band's top"}, "ground_state": {"method": "r²SCAN", "program": "dft", "energy_above_hull_meV_per_atom": 0, "magnetic_order": "none"}, "notes_on_the_results": {"notes": ["The same calculation in plain r²SCAN gives 517.10 eV. Part of that difference is the core's own, and alike in all of the element's crystals."]}, "run_times": {"this_property": ["HSE06 single point (12 atoms, 32 k-points): 7 s on 16 vCPUs (AMD EPYC).", "r²SCAN DFPT permittivity and Born charges with their ground state (12 atoms, 60 k-points, further k-points of its own for the field's response): 5 s on 16 vCPUs (AMD EPYC).", "pydefect, image-charge correction: 2 s on 4 vCPUs (Intel Xeon).", "HSE06 ΔSCF core-level binding energy from a ground state and a spin-polarised core-hole run (96 atoms, 4 k-points): 16 min on 32 vCPUs (AMD EPYC).", "r²SCAN single point (12 atoms, 32 k-points): 4 s on 4 vCPUs (AMD EPYC).", "r²SCAN ΔSCF core-level binding energy from a ground state and a spin-polarised core-hole run (96 atoms, 4 k-points): 82 s on 16 vCPUs (AMD EPYC).", "Together these used 9.2 vCPU-hours."]}}